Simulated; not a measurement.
{"formula": "CuMg4O5", "space_group": "C2/m", "property": "surface energy and band edges", "of": {"face": "(4 0 1)", "termination": "O, with CuMg4O3 at 0.18 Å beneath it as cut"}, "method": {"name": "r²SCAN on a slab", "program": "dft", "known_error": "Magnets with a gap are untested, and on ten faces of other crystals ionisation energies were on average 0.8 eV too low in r²SCAN and 0.4 eV off in HSE06, and up to 1.7 and 1.1 too low."}, "notes": ["The slab was started in the crystal's magnetic order, and no other was tried at the face.", "The moments are sizes, for each element's outermost atoms, however deep those lie. Each is within a sphere whose radius is about 0.4 of its atom's shortest bond, so a change in that bond at the face changes the value by that alone.", "The cut breaks 18.7 Mg–O (2.06 to 2.25 Å) and 4.7 Cu–O (2.38 Å) bonds per nm², for the two new faces together.", "The slab's atoms weren't shaken in DFT, so any distortion that orders the orbitals at the face may have been missed. In our tests with a U on six faces whose ions have a choice of orbitals, shaking lowered two surface energies, by 12 and 23%.", "The slab is bare and stoichiometric. A learned potential (PET-OMat) chose its cut and starting positions, from which r²SCAN relaxed it, with its middle held. A reconstruction may have been missed.", "The remaining notes are on the crystal's structure and ground state.", "r²SCAN can choose the wrong magnetic order, or give one to a crystal that really has none."], "caution": "The crystal's structure or ground state is in some doubt; see the notes after the results.", "values": {"surface_energy_J_per_m2": 0.84, "ionisation_energy_eV": 4.44, "electron_affinity_eV": 3.31, "gap_at_face_eV": 1.13, "tensile_surface_stress_averaged_over_directions_N_per_m": 3.2, "outer_atoms_move_out_from_slab_middle_A": {"O": 0.04}, "moment_within_spheres_of_topmost_atoms_μB": {"Cu": 0.57}, "their_moment_within_spheres_in_the_crystal_μB": {"Cu": 0.59}}, "structure": {"cell": {"a": 15.136, "b": 4.151, "c": 3.013, "beta": 97.67}, "sites": [["Cu", "2a", 0, 0, 0], ["Mg", "4i", 0.2007, 0, 0.2177], ["Mg", "4i", 0.3995, 0, 0.3806], ["O", "2b", 0, 0.5, 0], ["O", "4i", 0.1038, 0, 0.6681], ["O", "4i", 0.2999, 0, 0.7848]], "relaxed_in": "r²SCAN", "starting_structure": "a calculated one from the Alexandria database", "slab": {"atoms": 320, "thickness_A": 17.6, "surface_cell": {"a": 8.3, "b": 20.57, "gamma": 90.0}}}, "ground_state": {"method": "r²SCAN", "program": "dft", "energy_above_hull_meV_per_atom": 37, "magnetic_order": "antiferromagnetic"}, "notes_on_the_results": {"notes": ["HSE06 wasn't run on this slab, and so gives no band edges, but it gives the crystal a gap of 3.63 eV.", "The remaining notes are on the crystal's structure and ground state.", "The crystal's relaxation began in space group Immm with 10 atoms in the primitive cell, and didn't keep that symmetry.", "Against the structure on which the magnetic orders were first compared, the lowest one's relaxation strains the crystal by up to 4.4% and shifts atoms by up to 0.19 Å.", "Without a U, the gap in r²SCAN of a compound with moments on an open d shell can be several times too narrow."]}, "run_times": {"this_property": ["The learned potential PET-OMat, first guess at the structure, which DFT may not use (40 atoms): 7 s on 4 vCPUs (AMD EPYC).", "The learned potential PET-OMat, screening and relaxations of candidate slabs, 5 runs: from 7 s (at most 96 atoms) to 8.2 min (at most 200 atoms, 11 faces) on 16 vCPUs (AMD EPYC), summing to 12 min.", "r²SCAN relaxation in a fixed cell, 6 runs (spin-polarised, cell with vacuum): from 98 s (200 atoms, 6 k-points, 5 steps) to 9.2 min (320 atoms, 4 k-points, 5 steps) on 16 vCPUs, summing to 25 min.", "r²SCAN single point, 10 runs (spin-polarised): from 51 s (40 atoms, 33 k-points) to 11 min (320 atoms, 6 k-points, cell with vacuum) on 16 vCPUs, summing to 36 min.", "r²SCAN single point with band energies, 4 runs (spin-polarised): from 13 s (40 atoms, 3×3×3 k-mesh, bands at 1 k-point) to 40 min (320 atoms, 6 k-points, bands at 14 k-points, cell with vacuum) on 16 vCPUs (Intel Xeon), summing to 71 min.", "HSE06 single point with band energies (40 atoms, 3×3×3 k-mesh, bands at 5 k-points, spin-polarised): 91 s on 32 vCPUs (Intel Xeon).", "HSE06 single point (120 atoms, 4 k-points, spin-polarised, cell with vacuum): 17 min on 16 vCPUs (Intel Xeon).", "Together these used 43 vCPU-hours.", "These runs were for 3 cuts of its faces together."]}}